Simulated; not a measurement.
{"formula": "Zr3N2S", "space_group": "P6_3/mmc", "property": "Bader charges", "method": {"name": "r²SCAN, with Bader's analysis of the density", "program": "our DFT code", "known_error": "In our tests on over 100 crystals, our DFT code's and VASP's mean charges of an element differed by 0.01 e in the median, and by about 0.3 e at most, in perchlorates, where our DFT code's match a calculation with all the electrons."}, "notes": ["Sites are numbered by element in the order of the structure's list, and are given only where an element's atoms differ by 0.05 e or more.", "A Bader charge is not an oxidation state: in a salt it's usually smaller, and in an alloy it also counts how the atoms share the space.", "Our own script averages the atoms' charges, and gives any maximum of the density on a bond between two like atoms of a non-metal or metalloid to those atoms.", "Electrons between the atoms, as in an electride, count as an atom's unless the density has a maximum there."], "structure": {"cell": {"a": 3.292, "c": 17.681}, "sites": [["Zr", "2a", 0, 0, 0], ["Zr", "4f", "1/3", "2/3", 0.1472], ["N", "4f", "1/3", "2/3", 0.5719], ["S", "2b", 0, 0, 0.25]], "relaxed_in": "r²SCAN", "starting_structure": "a calculated one from the Open Quantum Materials Database"}, "values": {"mean_charges_e": {"Zr": 1.82, "N": -1.97, "S": -1.51}, "charges_of_unlike_sites_e": {"Zr1": 2.06, "Zr2": 1.7}, "mean_basin_volumes_Å3": {"Zr": 12.4, "N": 12.8, "S": 20.1}}, "ground_state": {"method": "r²SCAN", "program": "our DFT code", "energy_above_hull_meV_per_atom": 77, "magnetic_order": "none"}, "run_times": {"this_property": ["Our DFT code, r²SCAN single point with Bader charges (12 atoms, 675 k-points): 18 s on 4 vCPUs (AMD EPYC)."]}}